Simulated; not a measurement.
{"property": "migration barrier of a dopant or an impurity", "host": "CaF2", "host_structure": "fluorite-type", "guest": "In", "defect": "interstitial In", "charge": 3, "unpaired_electrons": 0, "choice_of_charge": "A rough first look in r²SCAN tried the charges +3 and +1. This one was taken as the lowest of those over part of the gap. It needn't be the stable one at a given Fermi level.", "definition": "The highest point of the lowest path that was found on which the guest can travel without end in at least one direction, counted from the defect's lowest form (a form is a relaxed local minimum), at a fixed charge and spin. As for diffusion in equilibrium, the path needn't pass through that form, though a guest that starts there has to get out of it first. The guest may take a host atom's site while that atom stays beside it (within 3.3 Å for the lowest form, unless the path has a lower one, and about 4.7 Å on the way, or 0.3 Å more in the larger cell). It leaves out the energy to form the defect, and any trapping at others.", "method": "Plane-wave PAW DFT in our DFT code, on the host's r²SCAN lattice, with the supercell fixed and all atoms free. Forms were relaxed from many starts and joined by climbing-image elastic bands, in r²SCAN at 420 eV, in 81 sites with one mean-value k-point. The search then went on from its low forms and hops in 324 sites with the Γ point. In all it took 101 relaxations and 71 bands in r²SCAN. r²SCAN's barrier is from single points on the deciding structures, at 520 eV with one mean-value k-point. HSE06's adds to each of those the change from r²SCAN to HSE06 in the 81-site cell, where both relaxed the forms and the bands. HSE06 had no search of its own. The barrier has no spin polarisation. Single points at 420 eV, with the searches' k-points, then tested the lowest form and the highest saddle against r²SCAN's triplet and, if that lay under 2.5 eV above, against a start with opposite spins. Warnings about magnetism can come from those. A charged cell has a uniform background, and no correction, which would nearly cancel in a barrier. There is no zero-point, thermal, spin–orbit or added dispersion term.", "known_errors": "Against measured barriers of interstitials, r²SCAN missed 13 in covalent semiconductors, mostly silicon, by 0.11 eV on average (at worst 0.75 too low); 5 of H, Li and He in TiO₂, SnO₂ and In₂O₃ by 0.42 eV on average (at worst 1.15 too low); and 10 loosely measured ones, most in nitrides, by 0.43 eV on average (at worst 1.15 too low). HSE06 did about as well. None was of a halogen or in HfO₂, ZrO₂ or Al₂O₃, and a measured barrier can include trapping or be along a harder direction. The search can miss a lower form or path. A second one, with other random starts and twice the effort, moved 3 of 97 barriers by over 0.1 eV. VASP, on the same structures, came within 0.02 eV of 18 r²SCAN barriers of closed-shell defects in hosts with a gap, on average, and 0.11 at worst.", "doubts": ["Some of these results are doubtful; see the notes after them."], "migration_barrier_eV": {"r2SCAN": 2.23, "HSE06": 2.17}, "r2SCAN_barrier_is_for_travel": "in all three dimensions", "directions": {"about": "These are r²SCAN's as relaxed, and those by extent count from form A. Directions and planes are in the conventional cell, and stand for their equivalents, which together may span more dimensions than one path does. All but the lowest had a lighter search, and so are upper bounds.", "r2SCAN_barriers_by_extent_of_travel_eV": {"in all three dimensions": 2.24}}, "path": {"about": "Structures and energies here are r²SCAN's as relaxed, before the final single points, and energies count from form A. A letter stands for all of a form's copies by symmetry, and a hop may be taken either way. Up to five of the lowest forms are listed, with those on the path. Other atoms than those named may lie well off their sites.", "forms": {"A": {"r2SCAN_energy_eV": 0.0, "is": "In 0.4 Å from a site of Ca, with a displaced Ca atom 3.1 Å from it. Nearest to the guest are 7 F at 2.08 to 2.35 Å."}, "B": {"r2SCAN_energy_eV": 0.24, "is": "In between the sites. Nearest to the guest are 8 F at 2.17 Å."}, "C": {"r2SCAN_energy_eV": 2.04, "is": "In 0.4 Å from a site of Ca, with a displaced F atom 2.1 Å from it, and a host atom on another element's site. Nearest to the guest are 8 F at 2.11 to 2.39 Å."}, "D": {"r2SCAN_energy_eV": 2.46, "is": "In 0.3 Å from a site of F, with a displaced F atom 2.0 Å from it. Nearest to the guest are 7 F at 2.05 to 2.14 Å."}, "E": {"r2SCAN_energy_eV": 2.56, "is": "In 0.4 Å from a site of Ca, with a displaced Ca atom 3.3 Å from it. Nearest to the guest are 7 F at 2.06 to 2.31 Å."}}, "hops": [{"hop": 1, "between": ["B", "A"], "largest_moves": "In by 2.4 Å and Ca by 2.4 Å", "r2SCAN_energies_along_it_eV": [0.24, 0.92, 1.93, 1.77, 1.63, 1.62, 1.35, 0.85, 0.37, 0.0]}, {"hop": 2, "between": ["A", "C"], "largest_moves": "Ca by 2.4 Å, F by 1.8 Å and F by 1.8 Å", "r2SCAN_energies_along_it_eV": [0.0, 0.06, 0.03, 0.28, 0.98, 2.0, 2.24, 2.16, 2.1, 2.04], "is_the_highest": true}, {"hop": 3, "between": ["C", "C"], "largest_moves": "F by 1.8 Å and F by 1.8 Å", "r2SCAN_energies_along_it_eV": [2.04, 2.1, 2.13, 2.13, 2.07, 2.04]}], "a_sequence_of_hops_that_repeats": [1, 1, 2, 3, 2], "at_the_highest_saddle": "Nearest to the guest are 6 F at 2.02 to 2.08 Å."}, "r2SCAN_as_relaxed_by_sites_in_the_supercell_eV": {"81": 2.74, "324": 2.24, "81, for the larger cell's form and saddle": 2.75}, "structures": {"about": "The cells are the host's r²SCAN ones. The atoms are those within 4.5 Å of the guest, in Å from it, as r²SCAN relaxed them. The saddle needn't lie beside the lowest form.", "space_group": "Fm-3m (225)", "conventional_cell_ang": [[5.439, 0.0, 0.0], [0.0, 5.439, 0.0], [0.0, 0.0, 5.439]], "supercell_ang": [[0.0, 0.0, 16.316], [16.316, 0.0, 0.0], [0.0, 16.316, 0.0]], "lowest_form": ["In 0.00 0.00 0.00", "F -1.29 1.29 -0.99", "F 1.37 -1.37 -0.79", "F 1.33 1.25 -1.09", "F -1.25 -1.33 -1.09", "F -0.91 -1.35 1.44", "F 1.35 0.92 1.45", "F -1.17 1.16 1.67", "F 1.60 -1.60 2.04", "Ca 0.16 -0.17 3.05", "Ca 0.07 2.73 -2.48", "Ca -2.73 -0.07 -2.48", "Ca 0.07 -2.87 -2.44", "Ca 2.87 -0.07 -2.44", "Ca -2.72 2.72 0.31", "Ca -2.68 -2.86 0.29", "Ca 2.86 2.68 0.29", "Ca 2.86 -2.86 0.38", "F -1.29 1.29 -3.71", "F 1.43 -1.43 -3.63", "F 1.44 1.29 -3.75", "F -1.29 -1.44 -3.75", "Ca 0.05 2.92 3.11", "Ca -2.92 -0.05 3.11", "F -3.98 1.29 -1.03", "F -1.29 3.98 -1.03", "F -3.96 -1.44 -1.03", "F 1.44 3.96 -1.03", "Ca 3.16 -0.13 3.07", "Ca 0.13 -3.16 3.08", "F -1.27 -4.12 -1.02", "F 4.12 1.27 -1.02", "F 1.45 -4.11 -1.02", "F 4.11 -1.45 -1.02", "F 1.44 3.89 1.68", "F -3.89 -1.44 1.68"], "highest_saddle": ["In 0.00 0.00 0.00", "F -0.65 0.63 -1.81", "F 1.31 -1.34 -0.81", "F 1.37 1.47 -0.46", "F -1.50 -1.35 -0.43", "F 0.64 -0.67 1.85", "F -1.38 1.49 0.47", "Ca -1.10 1.04 2.57", "F 0.94 1.84 2.27", "F -1.87 -1.00 2.29", "Ca 2.64 0.24 -2.12", "Ca -0.27 -2.66 -2.11", "Ca -0.23 2.97 -2.13", "Ca -3.00 0.19 -2.13", "Ca 2.57 -2.60 0.68", "F 1.12 -1.14 -3.38", "F 1.21 1.63 -3.34", "F -1.66 -1.23 -3.33", "Ca 2.56 3.05 0.77", "Ca -3.07 -2.58 0.77", "F 3.88 -1.12 -0.63", "F 1.09 -3.91 -0.63", "F 3.90 1.63 -0.64", "F -1.74 1.70 -3.53", "F -1.65 -3.91 -0.64", "F 3.60 -1.10 2.09", "Ca 2.49 0.34 3.51", "F 1.07 -3.63 2.09", "F -3.39 1.49 2.26", "Ca -0.37 -2.53 3.51", "F 1.10 4.21 -0.62", "Ca -3.08 3.09 0.68", "F -4.25 -1.14 -0.62"]}, "notes_on_the_results": {"doubts": ["r²SCAN's barrier changed by -0.52 eV from the smaller supercell to the larger, so it may not be converged in the cell's size.", "In r²SCAN a form with the displaced host atom further from the guest, or the host further rearranged, lies up to 0.4 eV below the lowest compact form. It isn't the zero here, so the barrier may be too low by that much, or the defect may break up before it travels.", "The lowest form's or the saddle's largest moves, in the smaller cell and then in HSE06, add up to over 0.8 Å, so HSE06's value is less sure."]}, "warnings_in_any_run_including_those_set_aside": {"cutoff_below_recommended": "The cutoff of 420 eV is below the recommended 500 eV.", "neb_end_point": "The first end point is at least 0.195 eV higher than another geometry on the same side of the energy maximum, so the barrier from this end point is underestimated."}, "run_times": ["a first look at one charge, with several r²SCAN relaxations side by side, in our DFT code (82 atoms): 102 s on 16 vCPUs (AMD EPYC).", "a stretch of the search, which is many r²SCAN relaxations and elastic bands, in our DFT code, 3 runs (82 to 325 atoms): 3,759 to 6,335 s each on 16 vCPUs (AMD EPYC).", "r²SCAN single point, in our DFT code, 2 runs (82 atoms): 19 to 24 s each on 16 vCPUs (AMD EPYC).", "r²SCAN single point, at the higher cutoff and on the finer mesh, in our DFT code, 3 runs (325 atoms): 166 to 188 s each on 16 vCPUs (AMD EPYC).", "relaxations in r²SCAN and then in HSE06, in our DFT code (82 atoms): 85 s on 16 vCPUs (AMD EPYC).", "elastic bands in r²SCAN and then in HSE06, with their ends' relaxations, in our DFT code, 2 runs (82 atoms): 337 to 431 s each on 16 vCPUs (AMD EPYC).", "HSE06 single point, in our DFT code (82 atoms): 56 s on 16 vCPUs (AMD EPYC).", "r²SCAN single points that test a closed shell against spin-polarised states, in our DFT code, 3 runs (82 to 325 atoms): 50 to 502 s each on 16 vCPUs (AMD EPYC)."]}